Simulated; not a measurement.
{"formula": "Fe2Ni6Ge", "space_group": "C2/m", "property": "orbital make-up of the electronic states", "method": {"name": "r²SCAN, with Löwdin's projections of the states", "program": "our DFT code", "known_error": "In our tests on 61 crystals, our DFT code and VASP agreed within 0.05 eV on a centre and 1 point on a share nine times in ten, but another choice of orbitals often changes a share by 10 to 60% of itself, and typically moves a centre by 0.1 eV, or by 0.3 for an early metal's d and 0.7 for a metal's p."}, "notes": ["Our DFT code projects the states on free atoms' orbitals, made orthogonal by Löwdin's method, and our own script averages over energy, so counts and shares are approximate.", "A shell's centre is the mean energy of the middle 80% of its filled states, over all its element's atoms, and its marks are the means around their 10% and 90% points. Its count includes its share of the bonds, so a formally empty shell has one too.", "Energies are from the Fermi level, and states are counted down to −12 eV, or −17 for Ge 4s and Ge 4p. A shell may have gaps between its marks, so its centre is a mean and needn't be a level. Weight in a distant band can pull a mark far out, and the centre too.", "Densities of states are of both spins, and are converged to about 5%, except beside narrow peaks and in dips. Those at the Fermi level are averaged over about 0.1 eV, so beside a steep edge they take in its tail.", "The rest of the states lies in shells that aren't named, such as most elements' outer s, or in no orbital, as between the atoms. Most metals' empty p shells aren't projected on, so their neighbours' counts and shares take in part of that weight.", "The remaining notes are on the crystal's structure and ground state.", "r²SCAN puts the magnetic metals Cr, Fe and Co too low in energy beside many of their compounds, so one that has been made can seem unstable, most of all where that element is among its competing phases.", "r²SCAN can give a metal moments that are too large, or that the real one lacks, and can choose the wrong order."], "structure": {"cell": {"a": 7.772, "b": 3.605, "c": 7.457, "beta": 106.12}, "sites": [["Fe", "4i", 0.3187, 0, 0.7611], ["Ni", "4i", 0.0041, 0, 0.3318], ["Ni", "4i", 0.336, 0, 0.4469], ["Ni", "4i", 0.3393, 0, 0.1085], ["Ge", "2a", 0, 0, 0]], "relaxed_in": "r²SCAN", "starting_structure": "a calculated one from the Alexandria database"}, "values": {"filled_shells": {"Fe 3d": {"electrons_per_atom": 6.6, "centre_eV": -3.53, "lower_mark_eV": -5.3, "upper_mark_eV": -1.2}, "Ni 3d": {"electrons_per_atom": 8.8, "centre_eV": -2.38, "lower_mark_eV": -4.3, "upper_mark_eV": -1.0}, "Ge 4s": {"electrons_per_atom": 1.5, "centre_eV": -10.15, "lower_mark_eV": -11.8, "upper_mark_eV": -4.0}, "Ge 4p": {"electrons_per_atom": 3.4, "centre_eV": -4.95, "lower_mark_eV": -7.3, "upper_mark_eV": -1.4}}, "states_at_the_fermi_level_per_eV_per_atom": 0.73, "mean_states_per_eV_per_atom_in_ranges_from_the_fermi_level": {"−1.5 to 0 eV": 1.2, "−0.3 to 0 eV": 0.7, "0 to 0.3 eV": 0.77, "0 to 1.5 eV": 0.8}, "shares_at_the_fermi_level_percent": {"Ni 3d": 66, "Fe 3d": 18, "Ge 4p": 4, "Ge 4s": 1, "the rest": 11}, "states_at_the_fermi_level_per_eV_per_atom_of_its_element": {"Fe 3d": 0.59, "Ni 3d": 0.72, "Ge 4s": 0.061, "Ge 4p": 0.27}}, "ground_state": {"method": "r²SCAN", "program": "our DFT code", "energy_above_hull_meV_per_atom": 61, "magnetic_order": "ferromagnetic"}, "notes_on_the_results": {"notes": ["Within 1.5 eV of the Fermi level the density of states, per eV and atom and averaged over about 0.1 eV, is highest (2.61) at −1.35 eV. Within 1.5 eV of the Fermi level it is lowest (0.56) at the upper end of that range."]}, "run_times": {"this_property": ["Our DFT code, r²SCAN single point with density of states (9 atoms, 605 k-points, 3,600-point k-mesh for the density of states, spin-polarised): 2.0 min on 16 vCPUs (AMD EPYC)."]}}